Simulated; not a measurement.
{"formula": "BaAl2Te4", "space_group": "P4/nbm", "property": "phonon spectrum", "method": {"name": "harmonic phonons by finite displacements in r²SCAN+rVV10", "program": "The DFT code for the forces and phonopy 4.13 for the interpolation, with our own scripts for the force constants and sums", "known_error": "In our tests of r²SCAN on insulators without moments, the highest optical frequency at Γ, without any longitudinal shift, was typically 1.3% from the measured one (91 crystals) and the entropy at 298 K 1.2% (62), with nine in ten within about 6 and 4%, but one soft polar mode was 30% too low."}, "notes": ["The force constants are from frozen waves at 6 distinct wavevectors, on a superlattice that is at least 13 Å across.", "The LO–TO splitting is from Born charges and ε∞ found by perturbation theory with r²SCAN.", "The optical frequencies at Γ are without the shift of the longitudinal modes.", "The sums over the modes are given whether or not the crystal survives to each temperature, and leave out anharmonicity and thermal expansion.", "An instability between the calculated wavevectors could be missed, as could a weak one to a uniform strain.", "The Debye temperature is that of a Debye spectrum with the same mean frequency, and can lie far from the usual one, which rests on the sound waves.", "The dispersion's lines are in the reciprocal axes of the conventional cell, and run from Γ up to the wave that doubles the primitive cell. A point with * is interpolated, which is least sure for the lowest branches, and can make a real mode imaginary. At ζ = 0 the longitudinal modes have their shift for that direction.", "The values leave out spin–orbit coupling.", "The remaining notes are on the crystal's structure and ground state.", "The gap in r²SCAN+rVV10 is typically 20 to 30% too narrow, by our tests.", "With spin–orbit coupling a gap in r²SCAN+rVV10 is usually too narrow, so it needn't be nearer the real one than the gap without."], "values": {"has_imaginary_modes": false, "highest_frequency_cm-1": 367, "optical_frequencies_at_gamma_cm-1": [30, 50, 50, 60, 61, 66, 71, 71, 76, 76, 77, 77, 80, 83, 86, 86, 87, 98, 98, 104, 104, 114, 114, 124, 131, 147, 148, 261, 261, 261, 261, 286, 286, 312, 312, 332, 332, 352, 365], "highest_longitudinal_frequency_at_gamma_cm-1": 367, "frequencies_at_zone_boundary_cm-1": {"X": [30, 30, 34, 34, 49, 49, 53, 53, 63, 63, 68, 68, 78, 78, 82, 82, 86, 86, 91, 91, 97, 97, 106, 106, 114, 114, 129, 129, 148, 148, 261, 261, 261, 261, 286, 286, 320, 320, 331, 331, 359, 359], "A": [32, 32, 43, 43, 57, 57, 62, 62, 63, 63, 69, 69, 75, 75, 76, 76, 79, 79, 98, 98, 98, 98, 101, 101, 101, 101, 137, 137, 145, 145, 264, 264, 264, 264, 321, 321, 324, 324, 332, 332, 333, 333], "Z": [34, 34, 41, 54, 54, 58, 58, 63, 63, 65, 67, 72, 73, 78, 78, 80, 80, 80, 81, 82, 89, 95, 104, 104, 110, 110, 135, 138, 145, 147, 264, 264, 264, 264, 320, 320, 321, 321, 326, 326, 342, 352], "M": [38, 38, 44, 44, 46, 46, 49, 49, 57, 57, 70, 70, 76, 76, 87, 87, 89, 89, 90, 90, 96, 96, 103, 103, 113, 113, 130, 130, 149, 149, 260, 260, 261, 261, 286, 286, 314, 314, 330, 330, 360, 360], "R": [40, 40, 48, 48, 50, 50, 62, 62, 64, 64, 68, 68, 71, 71, 79, 79, 83, 83, 87, 87, 96, 96, 103, 103, 106, 106, 137, 137, 145, 145, 264, 264, 264, 264, 321, 321, 321, 321, 333, 333, 336, 336]}, "dispersion_cm-1": {"(ζ, 0, 0)": {"ζ = 0": [0, 0, 0, 30, 50, 50, 60, 61, 66, 71, 72, 76, 76, 77, 78, 80, 83, 86, 86, 87, 98, 98, 104, 114, 114, 116, 124, 131, 147, 148, 261, 261, 261, 261, 286, 286, 312, 330, 332, 332, 352, 365], "ζ = 1/4*": [17, 18, 28, 33, 44, 52, 55, 60, 66, 68, 70, 71, 78, 78, 78, 84, 86, 86, 86, 89, 96, 100, 102, 113, 114, 114, 126, 131, 147, 148, 261, 261, 261, 261, 286, 286, 314, 328, 330, 332, 354, 363], "ζ = 1/2": [30, 30, 34, 34, 49, 49, 53, 53, 63, 63, 68, 68, 78, 78, 82, 82, 86, 86, 91, 91, 97, 97, 106, 106, 114, 114, 129, 129, 148, 148, 261, 261, 261, 261, 286, 286, 320, 320, 331, 331, 359, 359]}, "(ζ, ζ, 0)": {"ζ = 0": [0, 0, 0, 30, 50, 50, 60, 61, 66, 71, 72, 76, 76, 77, 78, 80, 83, 86, 86, 87, 98, 98, 104, 114, 114, 116, 124, 131, 147, 148, 261, 261, 261, 261, 286, 286, 312, 330, 332, 332, 352, 365], "ζ = 1/4*": [20, 25, 37, 39, 45, 47, 53, 60, 62, 62, 72, 74, 74, 76, 79, 84, 87, 87, 88, 90, 95, 101, 104, 108, 114, 114, 127, 131, 148, 149, 261, 261, 261, 261, 286, 286, 313, 324, 331, 332, 356, 362], "ζ = 1/2": [38, 38, 44, 44, 46, 46, 49, 49, 57, 57, 70, 70, 76, 76, 87, 87, 89, 89, 90, 90, 96, 96, 103, 103, 113, 113, 130, 130, 149, 149, 260, 260, 261, 261, 286, 286, 314, 314, 330, 330, 360, 360]}, "(0, 0, ζ)": {"ζ = 0": [0, 0, 0, 30, 50, 50, 60, 61, 70, 71, 71, 76, 76, 77, 77, 80, 83, 86, 86, 87, 98, 98, 104, 104, 114, 115, 124, 131, 147, 148, 261, 261, 261, 261, 286, 312, 312, 331, 332, 332, 352, 367], "ζ = 1/4*": [23, 23, 36, 44, 51, 51, 62, 64, 64, 65, 70, 70, 73, 77, 77, 78, 82, 87, 87, 88, 96, 98, 98, 109, 109, 109, 132, 134, 147, 147, 261, 261, 263, 263, 300, 315, 315, 328, 328, 335, 345, 361], "ζ = 1/2": [34, 34, 41, 54, 54, 58, 58, 63, 63, 65, 67, 72, 73, 78, 78, 80, 80, 80, 81, 82, 89, 95, 104, 104, 110, 110, 135, 138, 145, 147, 264, 264, 264, 264, 320, 320, 321, 321, 326, 326, 342, 352]}}, "density_of_states": {"bin_width_cm-1": 20, "percent_of_modes": [0, 6, 11, 19, 15, 10, 5, 5, 0, 0, 0, 0, 0, 10, 2, 4, 9, 4, 0]}, "mean_frequency_cm-1": 146, "mean_frequency_by_element_cm-1": {"Ba": 74, "Al": 279, "Te": 97}, "debye_temperature_of_the_mean_frequency_K": 280, "widest_gap_cm-1": 111, "branch_groups": [{"branches": 26, "range_cm-1": [0, 116], "kinetic_energy_percent": {"Te": 72, "Ba": 23}}, {"branches": 2, "range_cm-1": [124, 138], "kinetic_energy_percent": {"Te": 98}}, {"branches": 2, "range_cm-1": [145, 149], "kinetic_energy_percent": {"Te": 99}}, {"branches": 4, "range_cm-1": [260, 265], "kinetic_energy_percent": {"Al": 89, "Te": 11}}, {"branches": 8, "range_cm-1": [286, 367], "kinetic_energy_percent": {"Al": 89, "Te": 11}}], "zero_point_energy_meV_per_atom": 27.1, "vibrational_free_energy_meV_per_atom": {"50 K": 26, "100 K": 19, "200 K": -7, "298 K": -45, "600 K": -202, "1000 K": -470}, "vibrational_entropy_J_per_K_mol_atoms": {"50 K": 7.8, "100 K": 18.0, "200 K": 31.8, "298 K": 40.9, "600 K": 57.8, "1000 K": 70.4}, "isochoric_heat_capacity_J_per_K_mol_atoms": {"50 K": 11.5, "100 K": 17.5, "200 K": 22.1, "298 K": 23.5, "600 K": 24.6, "1000 K": 24.8}, "isochoric_specific_heat_at_298_K_J_per_g_K": 0.235, "mean_on_site_force_constant_N_per_m": {"Ba": 51, "Al": 134, "Te": 98}, "rms_displacement_along_one_axis_at_298_K_Å": {"Ba": 0.131, "Al": 0.117, "Te": 0.118}, "rms_displacement_along_one_axis_at_0_K_Å": {"Ba": 0.044, "Al": 0.055, "Te": 0.042}, "rms_displacement_by_axis_at_298_K_Å": {"Ba": {"c": 0.152, "perpendicular to c": 0.119}, "Al": {"c": 0.099, "perpendicular to c": 0.124}, "Te": {"c": 0.11, "perpendicular to c": 0.122}}}, "structure": {"origin_choice": 2, "cell": {"a": 8.551, "c": 6.709}, "sites": [["Ba", "2a", 0.25, 0.25, 0], ["Al", "2c", 0.75, 0.25, 0], ["Al", "2d", 0.75, 0.25, 0.5], ["Te", "8m", 0.0821, 0.9179, 0.2513]], "relaxed_in": "r²SCAN+rVV10", "starting_structure": "a measured one from the Crystallography Open Database"}, "ground_state": {"method": "r²SCAN+rVV10", "program": "dft", "energy_above_hull_meV_per_atom": 0, "magnetic_order": "none"}, "notes_on_the_results": {"notes": ["The zone's boundary is listed only where a wave doubles the cell. The softest mode there has 69% of its kinetic energy on Te and 24% on Ba."]}, "run_times": {"this_property": ["r²SCAN+rVV10 single point (14 atoms, 64 k-points): 27 s on 4 vCPUs (AMD EPYC).", "r²SCAN+rVV10 single point, 35 runs: from 13 s (14 atoms, 64 k-points) to 49 s (28 atoms, 32 k-points) on 16 vCPUs (AMD EPYC), summing to 18 min.", "r²SCAN DFPT permittivity and Born charges with their ground state (14 atoms, 36 k-points, further k-points of its own for the field's response): 49 s on 16 vCPUs (AMD EPYC).", "phonopy, phonon spectrum and thermal properties from given force constants (14 atoms): 2 s on 4 vCPUs (Intel Xeon).", "phonopy, phonon density of states from given force constants (14 atoms): 1 s on 4 vCPUs (Intel Xeon).", "phonopy, phonon dispersion from given force constants (14 atoms): 1 s on 4 vCPUs (Intel Xeon).", "Together these used 5.2 vCPU-hours."]}}